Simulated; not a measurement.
{"molecule": "Rh(acac)3", "what": "How tris(acetylacetonato)rhodium ionises, takes up an electron and breaks into ions, in the gas", "formula": "C15H21O6Rh", "ligands": {"acac": "acetylacetonato"}, "about": "Each species is calculated as one molecule in vacuum, in its lowest form found. Molecules are chosen to fill series, and some have never been made.", "series": ["The ions of M(acac)3, in the gas", "The ions of RhX3, in the gas", "The ions of Rh(acac)ₙ, in the gas", "Ions by the loss of acac from M(acac)3, in the gas", "Ions by the loss of X from RhX3, in the gas", "Ions by the loss of acac from Rh(acac)ₙ, in the gas"], "method": {"program": "PySCF 2.15.1, with density fitting. Our own code converges most of its orbitals, by direct minimisation, moves the atoms, and does some of its sums in a faster order.", "structures": "Relaxed in ωB97X-D3(BJ) and def2-TZVP (def2-SVP on C and H past 12 atoms), with core potentials beyond Kr, and with diffuse s and p functions for an anion. Differences of its forces gave the harmonic vibrations. Hirshfeld's charges and spins rest on spherical, spin-restricted Hartree–Fock atoms in their ground configurations, with fractional fillings.", "search": "A neutral's shapes, conformers and spins were searched with the learned potential OrbMol-v2, and then with DFT. Each ion was relaxed in its likely spins, first in def2-SVP, from the neutral's structure, from forms that the potential proposed and, with up to 8 atoms, from stretched and bent ones. It's the lowest form that any start reached, even if its bonds changed. Other isomers weren't searched for, and may lie lower.", "energies": "Differences of single points on those structures, with all electrons and scalar relativity (X2C), in x2c-TZVPPall with diffuse s, p and d functions (on H, x2c-TZVPall with a diffuse s). Each electronic state is the lowest found in ωB97X-D3(BJ), and the other methods start from it. Open shells are unrestricted, and so is a singlet where that was found to lower it. The main method is ωB97M-V, whose VV10 term is added after convergence, and B2GP-PLYP is a double hybrid. Each species has the spin that is lowest in ωB97M-V, unless all three other functionals put another lower. PBE0, and r²SCAN more so, tend to spread a hole or an extra electron too widely, which makes such ions too stable. An anion counts only if it holds its electron, in ωB97M-V and at its own structure, since the energy of one that doesn't depends on the basis.", "shared_terms": "Every method's value includes the same spin–orbit shift, from two-component X2C with Boettger's screening, in a split-valence basis, with 30% exact and 70% non-collinear Slater exchange, whose spin part is scaled where a transition metal's spin would otherwise change. In tests that scaling itself lowered a state by up to 0.14 eV (2% of an ionisation energy), and which states had it isn't recorded. The shift can also miss much of a degenerate level's lowering, which matters most in small radicals of heavy metals. Adiabatic values and thresholds are for 0 K, with the same unscaled zero-point energies. Vertical ones have none. An affinity is positive where the anion lies below the neutral.", "neutrals_whose_search_was_refined_in_PBE0-D3(BJ)_in_dft": ["Rh(acac)3", "Rh(acac)2", "acac"]}, "checks_against_measurements": ["On 24 measured vertical ionisation energies of transition metals' compounds (d⁰ and d¹⁰ halides and oxides, metallocenes and two carbonyls), ωB97M-V is off by a mean of 0.22 eV (2.3%), which passes the limit of 5% that was set beforehand, as do its trends. It had no case like this one, so this counts as unchecked.", "On 23 measured adiabatic ionisation energies of transition metals' compounds (small oxides, carbonyls, Cp compounds and three monofluorides), ωB97M-V is off by a mean of 0.22 eV (2.9%), which passes the limit of 5% that was set beforehand, as do its trends. It had no case like this one, so this counts as unchecked.", "On 36 measured adiabatic electron affinities of transition metals' compounds (mostly oxides and carbonyls, with only two halides), ωB97M-V is off by a mean of 0.20 eV (9.8%), which passes the limit of 12% that was set beforehand, as do its trends. It had no case like this one, so this counts as unchecked.", "On 14 measured vertical detachment energies (two thirds of them of metal halides' closed-shell anions), ωB97M-V is off by a mean of 0.13 eV (2.7%), but that is too few to judge. It gave no value for 1 more. Its mean signed error is -2.0%, and its largest is 0.22 eV. Its differences between related molecules are 17% off, and 5 of the 5 that are clearly not zero have the right sign. The other methods' mean errors are PBE0-D3(BJ) 11.1% on 14, r²SCAN-D4 15.0% on 14, B2GP-PLYP-D3(BJ) 5.4% on 14, CCSD(T) 1.2% on 14.", "On 16 measured thresholds of dissociative ionisation (of halomethanes, three hydrides and three carbonyls), ωB97M-V is off by a mean of 0.25 eV (2.1%), which passes the limit of 3% that was set beforehand, as do its trends. It had no case like this one, so this counts as unchecked.", "Vertical affinities and the other thresholds have no check of their own."], "check_of_the_search": "120 of these molecules, of up to 25 atoms, were drawn at random and calculated again from other starts, with twice the search. Of 63 main-group ones, 59 kept their ionisation energies and adiabatic affinity within 0.05 eV (about 0.5% of an ionisation energy), and in 1 a value changed by over 0.2 eV or only one search found the ion. Of 57 with a transition metal, 54 kept their ionisation energies and adiabatic affinity within 0.05 eV (about 0.5% of an ionisation energy), and in none a value changed by over 0.2 eV or only one search found the ion.", "check_in_a_second_code": "Psi4 1.11 repeated ωB97M-V's single points for 56 small molecules drawn at random, from its own first guess and with no search for the electronic state. Of 99 adiabatic ionisation energies and affinities, 88 agree within 0.02 eV (about 0.2% of an ionisation energy, or 1% of an affinity), and 9 differ by over 0.1 eV. In 8 of those Psi4's total energies are the higher, as they would be if it stopped in a higher state. The median difference is 0.3 meV. ", "doubts": ["Some of these results are doubtful; see the notes after them."], "ionisation": {"vertical_ionisation_energy": {"eV": {"ωB97M-V": 7.8, "PBE0-D3(BJ)": 7.32, "r²SCAN-D4": 6.94, "B2GP-PLYP-D3(BJ)": 7.91}, "agreement": "They agree on its sign, and span 0.97 eV (12% of ωB97M-V's).", "of_which_eV": {"spin–orbit": -0.03}}, "adiabatic_ionisation_energy": {"eV": {"ωB97M-V": 7.52, "PBE0-D3(BJ)": 7.27, "r²SCAN-D4": 6.97, "B2GP-PLYP-D3(BJ)": 7.57}, "agreement": "They agree on its sign, and span 0.60 eV (8% of ωB97M-V's).", "of_which_eV": {"zero-point": -0.04, "spin–orbit": 0.0}}, "the_ion's_relaxation_from_the_neutral's_structure_in_ωB97M-V_eV": -0.27, "the_orbital_that_is_emptied_in_ωB97M-V": {"percent_on": {"O 2p": 37, "C 2p": 37, "Rh 4d": 23}, "rms_radius_Å": 2.1, "without_that_electron_it_is_a": "doublet"}}, "attachment": {"adiabatic_electron_affinity": {"eV": {"ωB97M-V": 0.76, "PBE0-D3(BJ)": 0.59, "r²SCAN-D4": 0.43, "B2GP-PLYP-D3(BJ)": 0.56}, "agreement": "They agree on its sign, and span 0.33 eV (43% of ωB97M-V's).", "of_which_eV": {"zero-point": 0.16, "spin–orbit": 0.0}}, "anion's_vertical_detachment_energy": {"eV": {"ωB97M-V": 2.14, "PBE0-D3(BJ)": 1.95, "r²SCAN-D4": 1.69, "B2GP-PLYP-D3(BJ)": 2.06}, "agreement": "They agree on its sign, and span 0.45 eV (21% of ωB97M-V's).", "of_which_eV": {"spin–orbit": -0.02}}, "the_extra_electron's_orbital_in_the_relaxed_anion_in_ωB97M-V": {"percent_on": {"Rh 4d": 66, "O 2p": 23}, "rms_radius_Å": 1.7, "without_that_electron_it_is_a": "singlet"}, "notes": ["At the neutral's structure, Rh(acac)3⁻ isn't bound in these calculations, so no vertical affinity is given."]}, "breaking": {"a_threshold_is": "The least energy that an electron has to bring, for two parts at rest in their lowest forms. An ion can appear later than that, since no barrier or rate of breaking is calculated, and attachment happens only at the molecule's resonances, which aren't calculated either. A negative threshold means that the step gives out energy. To break a bond into neutrals or an ion pair, an electron usually has to excite the molecule first, which can take several eV more than the energy given. Only the breaks that are listed were calculated, and another, such as one within a ligand or the loss of H2 or HX, may need less.", "breaks": [{"parts": [{"species": "Rh(acac)2", "name": "bis(acetylacetonato)rhodium", "spins": {"Rh(acac)2": "doublet", "Rh(acac)2⁺": "singlet", "Rh(acac)2⁻": "singlet"}, "in_ωB97M-V_eV": {"adiabatic ionisation energy": 7.52, "adiabatic electron affinity": 1.44}}, {"species": "acac", "name": "the neutral radical of the acetylacetonato ligand", "spins": {"acac": "doublet", "acac⁺": "singlet", "acac⁻": "singlet"}, "in_ωB97M-V_eV": {"adiabatic ionisation energy, to acac⁺ (rearranged)": 8.28, "adiabatic electron affinity": 2.71}, "notes": ["acac⁺ has 1 new O–C contact at a bonding distance (1.54 Å).", "In the search's def2-SVP, the lowest form with the neutral's bonds is a triplet 1.3 eV higher, which may not be a minimum."]}], "thresholds": [{"bond dissociation energy at 0 K": "Rh(acac)3 → Rh(acac)2 + acac", "eV": {"ωB97M-V": 2.85, "PBE0-D3(BJ)": 2.85, "r²SCAN-D4": 3.23, "B2GP-PLYP-D3(BJ)": 3.13}, "agreement": "They agree on its sign, and span 0.38 eV (13% of ωB97M-V's).", "of_which_eV": {"zero-point": -0.16, "spin–orbit": -0.06}}, {"dissociative ionisation": "e⁻ + Rh(acac)3 → Rh(acac)2⁺ + acac + 2 e⁻", "eV": {"ωB97M-V": 10.37, "PBE0-D3(BJ)": 10.2, "r²SCAN-D4": 10.33, "B2GP-PLYP-D3(BJ)": 10.47}, "agreement": "They agree on its sign, and span 0.27 eV (3% of ωB97M-V's).", "of_which_eV": {"zero-point": -0.14, "spin–orbit": -0.01}, "dissociation_energy_of_Rh(acac)3⁺_into_these_in_ωB97M-V_eV": 2.85}, {"dissociative ionisation": "e⁻ + Rh(acac)3 → Rh(acac)2 + acac⁺ (rearranged) + 2 e⁻", "eV": {"ωB97M-V": 11.13, "PBE0-D3(BJ)": 11.22, "r²SCAN-D4": 11.65, "B2GP-PLYP-D3(BJ)": 11.44}, "agreement": "They agree on its sign, and span 0.52 eV (5% of ωB97M-V's).", "of_which_eV": {"zero-point": -0.14, "spin–orbit": -0.06}, "dissociation_energy_of_Rh(acac)3⁺_into_these_in_ωB97M-V_eV": 3.61}, {"dissociative attachment": "e⁻ + Rh(acac)3 → Rh(acac)2⁻ + acac", "eV": {"ωB97M-V": 1.41, "PBE0-D3(BJ)": 1.44, "r²SCAN-D4": 1.69, "B2GP-PLYP-D3(BJ)": 1.45}, "agreement": "They agree on its sign, and span 0.28 eV (20% of ωB97M-V's).", "of_which_eV": {"zero-point": -0.22, "spin–orbit": 0.01}, "dissociation_energy_of_Rh(acac)3⁻_into_these_in_ωB97M-V_eV": 2.17}, {"dissociative attachment": "e⁻ + Rh(acac)3 → Rh(acac)2 + acac⁻", "eV": {"ωB97M-V": 0.13, "PBE0-D3(BJ)": 0.17, "r²SCAN-D4": 0.52, "B2GP-PLYP-D3(BJ)": 0.32}, "agreement": "They agree on its sign, and span 0.39 eV (300% of ωB97M-V's).", "of_which_eV": {"zero-point": -0.15, "spin–orbit": -0.06}, "dissociation_energy_of_Rh(acac)3⁻_into_these_in_ωB97M-V_eV": 0.89}, {"ion pair": "e⁻ + Rh(acac)3 → Rh(acac)2⁺ + acac⁻ + e⁻", "eV": {"ωB97M-V": 7.66, "PBE0-D3(BJ)": 7.51, "r²SCAN-D4": 7.62, "B2GP-PLYP-D3(BJ)": 7.66}, "agreement": "They agree on its sign, and span 0.15 eV (2% of ωB97M-V's).", "of_which_eV": {"zero-point": -0.13, "spin–orbit": -0.01}}]}], "notes": ["In ωB97M-V the lowest dissociative ionisation here is e⁻ + Rh(acac)3 → Rh(acac)2⁺ + acac + 2 e⁻, at 10.37 eV. It's the lowest in the other methods too.", "In ωB97M-V the lowest dissociative attachment here is e⁻ + Rh(acac)3 → Rh(acac)2 + acac⁻, at 0.13 eV. It's the lowest in the other methods too."]}, "structures": [{"species": "Rh(acac)3", "spin": "singlet", "in_ωB97X-D3(BJ)": {"parts": [{"part": "Rh", "count": 1, "Hirshfeld_charge_e": 0.56}, {"part": "acac", "count": 3, "distances_Å": {"Rh–O": [1.996, 1.996]}, "Hirshfeld_charge_e": -0.19}], "angles_degrees": {"O–Rh–O": [88, 89, 95, 176]}, "zero_point_energy_eV": 9.364, "atoms_Å": "Rh 0.000 0.000 0.000; C 1.435 -0.499 3.978; C 1.245 -0.731 2.497; O 0.428 0.071 1.948; C 1.958 -1.767 1.868; C 1.903 -2.108 0.505; C 2.737 -3.262 -0.001; O 1.206 -1.541 -0.392; H 0.455 -0.552 4.477; H 1.826 0.519 4.130; H 2.120 -1.226 4.433; H 2.617 -2.363 2.498; H 2.066 -4.026 -0.422; H 3.383 -2.906 -0.818; H 3.355 -3.711 0.787; C -3.562 -2.126 0.962; C -2.624 -0.970 0.703; O -1.441 -1.320 0.402; C -3.111 0.345 0.806; C -2.376 1.525 0.591; C -3.062 2.861 0.753; O -1.152 1.608 0.266; H -4.568 -1.795 1.249; H -3.625 -2.742 0.052; H -3.140 -2.758 1.757; H -4.159 0.462 1.078; H -2.552 3.428 1.547; H -2.955 3.434 -0.180; H -4.126 2.760 1.003; C 3.011 2.623 -1.477; C 1.820 1.695 -1.461; O 1.534 1.237 -0.312; C 1.146 1.423 -2.666; C 0.023 0.591 -2.823; C -0.571 0.406 -4.200; O -0.577 -0.054 -1.909; H 3.254 2.979 -2.486; H 3.880 2.099 -1.051; H 2.798 3.485 -0.826; H 1.532 1.903 -3.564; H -0.052 0.998 -4.965; H -0.522 -0.661 -4.467; H -1.634 0.689 -4.173"}}, {"species": "Rh(acac)3⁺", "spin": "doublet", "⟨S²⟩_in_ωB97M-V": 0.77, "spins_relaxed": ["doublet", "quartet"], "starts_relaxed": {"by the learned potential": 36, "by DFT": 3}, "in_ωB97X-D3(BJ)": {"parts": [{"part": "Rh", "count": 1, "Hirshfeld_charge_e": 0.59, "Hirshfeld_spin": 0.08}, {"part": "acac", "count": 1, "distances_Å": {"Rh–O": [1.954, 1.99]}, "Hirshfeld_charge_e": -0.04, "Hirshfeld_spin": 0.04}, {"part": "acac", "count": 1, "distances_Å": {"Rh–O": [2.03, 2.034]}, "Hirshfeld_charge_e": 0.49, "Hirshfeld_spin": 0.88}, {"part": "acac", "count": 1, "distances_Å": {"Rh–O": [1.952, 1.981]}, "Hirshfeld_charge_e": -0.04, "Hirshfeld_spin": 0.0}], "angles_degrees": {"O–Rh–O": [85, 87, 88, 90, 91, 92, 95, 96, 175, 178]}, "zero_point_energy_eV": 9.322, "atoms_Å": "Rh 0.000 0.000 0.000; C 1.186 -0.379 4.067; C 1.091 -0.650 2.590; O 0.220 0.066 1.976; C 1.918 -1.613 2.000; C 1.957 -1.975 0.640; C 2.896 -3.055 0.179; O 1.254 -1.469 -0.298; H 0.181 -0.413 4.515; H 1.576 0.641 4.211; H 1.843 -1.091 4.581; H 2.605 -2.139 2.662; H 2.315 -3.850 -0.312; H 3.578 -2.636 -0.576; H 3.479 -3.481 1.005; C -3.388 -2.181 1.482; C -2.457 -1.076 1.085; O -1.511 -1.324 0.317; C -2.726 0.261 1.602; C -2.219 1.515 1.053; C -2.913 2.783 1.448; O -1.266 1.565 0.258; H -3.378 -2.290 2.579; H -4.420 -1.936 1.185; H -3.078 -3.122 1.011; H -3.508 0.343 2.362; H -2.795 2.930 2.534; H -2.476 3.634 0.912; H -3.992 2.717 1.238; C 3.239 2.443 -1.135; C 2.027 1.563 -1.271; O 1.502 1.238 -0.145; C 1.569 1.188 -2.538; C 0.411 0.438 -2.814; C 0.012 0.169 -4.239; O -0.379 -0.059 -1.944; H 3.681 2.693 -2.107; H 3.987 1.932 -0.509; H 2.953 3.369 -0.613; H 2.140 1.546 -3.394; H 0.668 0.676 -4.958; H 0.048 -0.917 -4.415; H -1.028 0.493 -4.392"}}, {"species": "Rh(acac)3⁻", "spin": "doublet", "⟨S²⟩_in_ωB97M-V": 0.75, "spins_relaxed": ["doublet", "quartet"], "starts_relaxed": {"by the learned potential": 32, "by DFT": 4}, "in_ωB97X-D3(BJ)": {"parts": [{"part": "Rh", "count": 1, "Hirshfeld_charge_e": 0.48, "Hirshfeld_spin": 0.84}, {"part": "acac", "count": 2, "distances_Å": {"Rh–O": [2.051, 2.383]}, "Hirshfeld_charge_e": -0.53, "Hirshfeld_spin": 0.07}, {"part": "acac", "count": 1, "distances_Å": {"Rh–O": [2.045, 2.045]}, "Hirshfeld_charge_e": -0.41, "Hirshfeld_spin": 0.01}], "angles_degrees": {"O–Rh–O": [87, 88, 89, 91, 93, 177, 179]}, "zero_point_energy_eV": 9.207, "atoms_Å": "Rh 0.000 0.000 0.000; C 1.459 -1.021 3.957; C 1.232 -1.163 2.458; O 0.531 -0.233 1.968; C 1.807 -2.276 1.815; C 1.736 -2.638 0.434; C 2.464 -3.920 0.023; O 1.147 -2.033 -0.478; H 0.481 -0.991 4.463; H 1.958 -0.058 4.151; H 2.063 -1.837 4.379; H 2.378 -2.950 2.458; H 1.731 -4.615 -0.416; H 3.196 -3.674 -0.762; H 2.980 -4.417 0.859; C -3.938 -1.560 0.941; C -2.844 -0.519 0.741; O -1.742 -1.016 0.374; C -3.176 0.829 0.980; C -2.341 1.982 0.862; C -2.981 3.330 1.200; O -1.147 2.021 0.515; H -4.894 -1.121 1.262; H -4.086 -2.106 -0.004; H -3.600 -2.290 1.693; H -4.205 1.012 1.297; H -2.420 3.787 2.030; H -2.882 3.997 0.329; H -4.043 3.252 1.480; C -0.568 0.919 -4.177; C 0.080 0.836 -2.805; O -0.614 0.250 -1.934; C 1.363 1.404 -2.633; C 2.116 1.426 -1.437; C 3.484 2.086 -1.457; O 1.780 0.953 -0.320; H 0.064 1.433 -4.916; H -1.528 1.451 -4.085; H -0.787 -0.101 -4.530; H 1.816 1.871 -3.509; H 3.746 2.493 -2.445; H 3.500 2.897 -0.713; H 4.241 1.346 -1.155"}}], "notes_on_the_results": {"doubts": ["The methods disagree on the spin of Rh(acac)2⁺: the triplet is lower in PBE0-D3(BJ) and r²SCAN-D4, by up to 0.16 eV. The relaxed Rh(acac)2⁺ is taken as the singlet in every method."]}, "run_times": ["ωB97X-D3(BJ) relaxations of a neutral species, with its vibrations, and its single points in four functionals and with spin–orbit coupling, and its ions at that structure, its Hartree–Fock orbitals and its dipole in small fields, in PySCF (43 atoms): 7,238 s on 32 vCPUs (AMD EPYC).", "search over the ions' shapes, conformers and spins, with the learned potential OrbMol-v2, 3 runs (14 to 43 atoms): 151 to 475 s each on 4 vCPUs (AMD EPYC).", "ωB97X-D3(BJ) relaxations of a cation, with its vibrations, and its single points in four functionals and with spin–orbit coupling, in PySCF (43 atoms): 10,310 s on 32 vCPUs (AMD EPYC).", "ωB97X-D3(BJ) relaxations of an anion, with its vibrations, and its single points in four functionals and with spin–orbit coupling, in PySCF (43 atoms): 29,210 s on 32 vCPUs (AMD EPYC).", "ωB97X-D3(BJ) relaxations of a neutral species, with its vibrations, and its single points in four functionals and with spin–orbit coupling, and its ions at that structure, its Hartree–Fock orbitals and its dipole in small fields, in PySCF (29 atoms): 7,153 s on 16 vCPUs (AMD EPYC).", "ωB97X-D3(BJ) relaxations of a cation, with its vibrations, and its single points in four functionals and with spin–orbit coupling, in PySCF (29 atoms): 7,197 s on 16 vCPUs (AMD EPYC).", "ωB97X-D3(BJ) relaxations of an anion, with its vibrations, and its single points in four functionals and with spin–orbit coupling, in PySCF (29 atoms): 6,994 s on 16 vCPUs (Intel Xeon).", "ωB97X-D3(BJ) relaxations of a neutral species, with its vibrations, and its single points in four functionals and with spin–orbit coupling, and its ions at that structure, its Hartree–Fock orbitals and its dipole in small fields, in PySCF (14 atoms): 653 s on 8 vCPUs (AMD EPYC).", "ωB97X-D3(BJ) relaxations of a cation, with its vibrations, and its single points in four functionals and with spin–orbit coupling, in PySCF (14 atoms): 431 s on 8 vCPUs (AMD EPYC).", "ωB97X-D3(BJ) relaxations of an anion, with its vibrations, and its single points in four functionals and with spin–orbit coupling, in PySCF (14 atoms): 517 s on 8 vCPUs (Intel Xeon)."]}